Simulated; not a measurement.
{"formula": "Ba2LaCu6", "space_group": "P6/mmm", "property": "relaxed structure and formation energy", "method": {"name": "r²SCAN", "program": "dft", "known_error": "On alloys and other crystals with few anions or none in our tests, it missed measured formation enthalpies by 0.05 eV per atom and volumes by 1.5% on average. Its competing phases and elements may have used any of our builds. Put on one zero, their energies agreed within 0.13 meV per atom in nine of ten, but about one magnetic run in fifty ended in another state."}, "notes": ["A learned potential took the relaxation's first steps, and DFT finished it. No distortion of lower symmetry was looked for, except any that an order of spins or orbitals brings, so the crystal may be unstable against one.", "The hull is built from a list of measured and predicted phases of these elements, in the same method. Most of those were relaxed by a learned potential and then loosely by DFT, which in a few left the potential's cell as it was.", "In our tests the cohesive energies of 22 transition metals missed by 0.4 eV per atom on average, and a compound carries its elements' errors in proportion.", "The states at the Fermi level are averaged over about 0.1 eV.", "The formation energy is relative to bcc Ba, double hcp La and fcc Cu.", "Our list of phases has no other structure of this formula, so none was compared."], "values": {"formation_energy_eV_per_atom": -0.021, "energy_above_hull_meV_per_atom": 80, "cohesive_energy_eV_per_atom": 3.51, "band_gap_eV": 0.0, "states_at_fermi_level_per_eV_per_atom": 0.62, "unenhanced_sommerfeld_coefficient_mJ_per_K2_per_mol_of_atoms": 1.46, "density_g_per_cm3": 6.35, "volume_Å3_per_atom": 23.1, "magnetic_order": "none", "dimensions_of_bonding": 3, "is_polar": false, "nearest_neighbours_Å": {"Cu–Cu": 2.46, "La–Cu": 3.23, "Ba–Cu": 3.3}, "neighbours": {"Ba": "12 Cu at 3.30 Å", "La": "12 Cu at 3.23 Å", "Cu": "3 Cu (2 at 2.46 and 1 at 2.65 Å), 2 La at 3.23 Å and 4 Ba at 3.30 Å"}, "lowest_mixture_of_other_formulas": [{"formula": "LaCu5", "space_group": "P6/mmm", "share_of_atoms": 0.667, "formation_energy_eV_per_atom": -0.137, "structure_is_from": "the Materials Project"}, {"formula": "BaCu", "space_group": "P6_3/mmc", "share_of_atoms": 0.222, "formation_energy_eV_per_atom": -0.039, "structure_is_from": "the Materials Project"}, {"formula": "Ba", "share_of_atoms": 0.111}], "energy_above_that_mixture_meV_per_atom": 80}, "structure": {"cell": {"a": 7.565, "c": 4.194}, "sites": [["Ba", "2c", "1/3", "2/3", 0], ["La", "1a", 0, 0, 0], ["Cu", "6k", 0.3249, 0, 0.5]], "relaxed_in": "r²SCAN", "before_relaxation": {"source": "a guess, made by putting other elements into a known structure and scaling its cell", "space_group": "P6/mmm", "cell": {"a": 7.772, "c": 4.049}, "sites": [["Ba", "2c", "1/3", "2/3", 0], ["La", "1a", 0, 0, 0], ["Cu", "6k", 0.3344, 0, 0.5]]}}, "notes_on_the_results": {"notes": ["No lower state came from starting with parallel spins."]}, "run_times": {"relaxation_and_ground_state": ["The learned potential PET-MAD, first guess at the structure, which DFT may not use (9 atoms): 15 s on 4 vCPUs (AMD EPYC).", "r²SCAN single point, 5 runs (9 atoms): from 10 s (225 k-points, light settings) to 18 s (588 k-points) on 4 vCPUs (AMD EPYC), summing to 69 s.", "r²SCAN relaxation (9 atoms, 225 k-points, 4 steps): 20 s on 4 vCPUs (AMD EPYC).", "r²SCAN single point with band energies (9 atoms, 270 k-points, bands at 120 k-points): 11 s on 16 vCPUs (AMD EPYC).", "Together these used 9.9 vCPU-minutes."]}}